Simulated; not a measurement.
{"formula": "BiHP4O12", "space_group": "P-1", "property": "electronic permittivity and Born charges", "method": {"name": "HSE06 perturbation theory, with the ions held, on the structure from r²SCAN", "program": "dft", "known_error": "In our tests of HSE06 on 19 crystals without moments, the electronic permittivity was typically 2% from the measured one, and at worst 35% too low, but no tested crystal was molecular or hydrogen-bonded."}, "notes": ["The indices and the reflectance, at normal incidence, hold well below the gap and above the vibrations, and the polarisability is by Clausius and Mossotti's relation. A single permittivity is a mean over directions, and the single index and the reflectance follow from the mean electronic permittivity. The principal indices are listed lowest first, and the birefringence is their spread.", "Tensors have x along a and y in the plane of a and b, and a Born tensor is that of the atom at its site's listed position, with a row for each direction of the field. An element's sites are numbered in the structure's order.", "The structure's stability wasn't tested in HSE06.", "The values leave out spin–orbit coupling.", "The remaining notes are on the crystal's structure and ground state.", "With spin–orbit coupling a gap in r²SCAN is usually too narrow, so it needn't be nearer the real one than the gap without."], "values": {"electronic_permittivity": 2.76, "refractive_index": 1.66, "principal_refractive_indices": [1.64, 1.665, 1.682], "birefringence": 0.042, "reflectance_below_the_gap": 0.062, "electronic_polarisability_Å3_per_formula_unit": 20.3, "electronic_permittivity_tensor": [[2.75, -0.05, -0.04], [-0.05, 2.74, 0], [-0.04, 0, 2.79]], "born_charges_e": [{"site": "Bi", "mean": 4.78, "tensor": [[4.54, -0.29, -0.34], [-0.36, 4.78, 0.38], [-0.27, 0.49, 5.02]]}, {"site": "H", "mean": 0.75, "tensor": [[0.78, -0.23, -0.24], [-0.39, 0.67, 0.26], [-0.3, 0.2, 0.81]]}, {"site": "P1", "mean": 3.79, "tensor": [[3.97, -0.29, 0.25], [-0.15, 3.85, -0.95], [-0.7, 0.01, 3.55]]}, {"site": "P2", "mean": 4.01, "tensor": [[4.07, 0.09, -0.46], [-0.04, 3.93, 0.49], [0.02, -0.9, 4.04]]}, {"site": "P3", "mean": 3.87, "tensor": [[3.73, 0.28, 0.72], [0.06, 3.91, 0.32], [0.03, -0.58, 3.96]]}, {"site": "P4", "mean": 3.76, "tensor": [[4.14, -0.33, -0.43], [0.34, 3.47, -0.87], [0.46, 0.06, 3.67]]}, {"site": "O1", "mean": -1.75, "tensor": [[-1.02, -0.16, -0.06], [-0.27, -2.87, -0.84], [-0.13, -0.53, -1.36]]}, {"site": "O2", "mean": -1.66, "tensor": [[-1.7, 0.79, 0.19], [0.75, -2.22, -0.16], [0.28, -0.29, -1.06]]}, {"site": "O3", "mean": -1.78, "tensor": [[-1.9, 0.28, 0.97], [0.06, -1.01, 0.24], [1.07, -0.04, -2.44]]}, {"site": "O4", "mean": -1.91, "tensor": [[-1.13, 0.54, -0.34], [0.42, -2.51, 1.09], [-0.16, 1.18, -2.1]]}, {"site": "O5", "mean": -1.76, "tensor": [[-3.06, -0.39, -0.53], [-0.22, -1.16, -0.09], [-0.3, -0.13, -1.07]]}, {"site": "O6", "mean": -1.62, "tensor": [[-1.7, -0.08, -0.73], [-0.06, -0.94, 0.1], [-0.89, -0.07, -2.21]]}, {"site": "O7", "mean": -1.84, "tensor": [[-1.82, -0.08, 1.13], [0.05, -0.96, 0.03], [0.96, 0.32, -2.75]]}, {"site": "O8", "mean": -1.71, "tensor": [[-1.08, -0.29, -0.13], [-0.09, -2.79, -0.85], [0.01, -0.58, -1.28]]}, {"site": "O9", "mean": -1.34, "tensor": [[-1.15, 0.16, 0.15], [-0.02, -1.84, -0.23], [0.06, -0.34, -1.01]]}, {"site": "O10", "mean": -1.84, "tensor": [[-2.02, 0.22, -0.94], [0.35, -1.03, -0.05], [-0.66, 0.09, -2.46]]}, {"site": "O11", "mean": -1.84, "tensor": [[-3.5, 0.27, 0.39], [0.02, -0.99, -0.03], [0.25, 0, -1.03]]}, {"site": "O12", "mean": -1.89, "tensor": [[-1.12, -0.48, 0.39], [-0.45, -2.3, 1.17], [0.29, 1.08, -2.27]]}]}, "structure": {"cell": {"a": 7.106, "b": 8.645, "c": 8.877, "alpha": 98.75, "beta": 112.02, "gamma": 107.86}, "sites": [["Bi", "2i", 0.0966, 0.2636, 0.261], ["H", "2i", 0.482, 0.8579, 0.7583], ["P", "2i", 0.0795, 0.3855, 0.6599], ["P", "2i", 0.2073, 0.1921, 0.893], ["P", "2i", 0.3884, 0.7104, 0.42], ["P", "2i", 0.4304, 0.8708, 0.1591], ["O", "2i", 0.0416, 0.0305, 0.7563], ["O", "2i", 0.1125, 0.5678, 0.696], ["O", "2i", 0.1734, 0.3156, 0.5547], ["O", "2i", 0.1709, 0.3526, 0.8421], ["O", "2i", 0.1793, 0.7372, 0.4252], ["O", "2i", 0.1927, 0.8009, 0.0421], ["O", "2i", 0.2414, 0.2122, 0.0716], ["O", "2i", 0.3226, 0.5407, 0.3012], ["O", "2i", 0.4331, 0.9385, 0.8092], ["O", "2i", 0.4429, 0.2393, 0.3985], ["O", "2i", 0.4494, 0.2286, 0.9026], ["O", "2i", 0.4783, 0.8585, 0.3452]], "relaxed_in": "r²SCAN", "starting_structure": "a measured one from the Crystallography Open Database"}, "ground_state": {"method": "r²SCAN", "program": "dft", "energy_above_hull_meV_per_atom": 0, "magnetic_order": "none"}, "notes_on_the_results": {"notes": ["The remaining notes are on the crystal's structure and ground state.", "Without spin–orbit coupling, a wide gap in r²SCAN of an oxide of Bi is typically within about 10% of the measured edge of absorption."]}, "run_times": {"this_property": ["HSE06 single point (36 atoms, 8 k-points): 58 s on 16 vCPUs (Intel Xeon).", "HSE06 DFPT permittivity and Born charges with their ground state (36 atoms, 8 k-points, further k-points of its own for the field's response): 4.4 min on 16 vCPUs (Intel Xeon).", "Together these used 86 vCPU-minutes."]}}